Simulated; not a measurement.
{"formula": "NaI", "space_group": "Fm-3m", "property": "the electronic and static permittivities, Born charges and optical vibrations at Γ", "method": {"name": "the dielectric response, starting from the crystal as relaxed in HSE06+D3", "program": "our DFT code", "run_in": "HSE06+D3", "as_run": ["Our DFT code calculated the response to a field and the vibrations at Γ by perturbation theory in HSE06+D3, for the relaxed crystal."], "by_quantity": ["birefringence: HSE06+D3, of the electrons alone, at long wavelengths; in size", "refractive index: HSE06+D3, of the electrons alone, at long wavelengths"], "in_general": "Perturbation theory gives the electronic permittivity and, except in most magnets, the Born charges. Where it can't take the ground state's functional, another stands in. Harmonic vibrations give the ions' part. Against measurements, r²SCAN's electronic permittivity was typically 5% off (HSE06's 2%), at worst 31% high or 66% low, and the top frequency 3%. Across 120 crystals, r²SCAN's static permittivity was typically 4% off below 20, and 21% above. Our DFT code gives the electrons' response and force constants. A repeat uses VASP. Our own scripts take slopes where runs give only forces or Berry phases, impose symmetry and sum rules, find the modes, and apply Gonze and Lee's formulas."}, "notes": ["Our DFT code calculated the response to a field and the vibrations at Γ by perturbation theory in HSE06+D3, for the relaxed crystal."], "values": {"electronic_permittivity": 3.31, "static_permittivity": 6.2, "refractive_index": 1.819, "birefringence": 0, "lowest_optical_vibration_at_Γ_in_cm⁻¹": 138, "highest_vibration_at_Γ_without_the_longitudinal_shift_in_cm⁻¹": 138, "highest_vibration_at_Γ_with_the_longitudinal_shift_in_cm⁻¹": 189}, "structure": {"cell": {"a": 6.283}, "sites": [["Na", "4a", 0, 0, 0], ["I", "4b", 0.5, 0.5, 0.5]], "relaxed_in": "HSE06+D3", "starting_structure": "a measured one from the Crystallography Open Database"}, "notes_on_the_results": {"notes": ["Electronic permittivity ε∞, with the ions held: 3.31. Well below the gap and above the vibrations, the mean gives a refractive index of 1.819.", "Born charges in e, as means over directions: Na +1.16, I −1.16.", "Static permittivity, with the ions free and the cell held: 6.22. The ions' part comes from the vibration at 138 cm⁻¹, whose kinetic energy is 85% Na and 15% I.", "Optical vibrations at Γ, without the longitudinal shift, in cm⁻¹: 138* (×3). Those marked * are infrared-active. With the field that a long polar wave brings, the highest frequency in any direction is 189 cm⁻¹."]}, "run_times": {"this_calculation": ["Our DFT code, HSE06+D3 DFPT Γ-point phonons with their ground state (2 atoms, 5×5×5 k-mesh): 21 s on 16 vCPUs (AMD EPYC).", "Our DFT code, HSE06 single point (2 atoms, 4×4×4 k-mesh): 2 s on 16 vCPUs (AMD EPYC).", "Our DFT code, HSE06 DFPT permittivity and Born charges with their ground state (2 atoms, 4×4×4 k-mesh, 4×4×4 k-mesh for the field's response in a reduced basis, 3×3×3 k-mesh for the exact exchange in that response): 32 s on 16 vCPUs (Intel Xeon).", "Together these used 15 vCPU-minutes."]}}